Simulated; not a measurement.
{"formula": "Ag2BeSiS4", "space_group": "I-4", "property": "point defect", "of": {"defect": "Li on Be's site"}, "method": {"name": "HSE06 supercell at one k-point, with the atoms held where r²SCAN left them after a search in PBEsol, and corrected for its size", "program": "VASP 6.6.1, with our DFT code for the band gap and the permittivities, and pydefect 0.10.1 for the correction", "known_error": "Only two deep acceptors' levels were checked, which were 0.06 and 0.13 eV deeper than measured."}, "notes": ["Charges from +3 to −1 were calculated, in a supercell of 48 atoms whose images lie 10.1 Å apart. There, at one mean-value k-point, away from Γ, VASP relaxed 16 defect structures with PBEsol, and then, with r²SCAN, the best at each charge that the defect held. A relaxation stops, often at its first step in the second functional, once it is predicted to gain under 4 meV more in the first or 8 meV in the second, and that gain is counted. One that runs out of steps may have up to 50 meV left. The size correction (after Kumagai and Oba) uses a static permittivity of 8.1 to 8.6 by axis.", "Only the nearest neighbours are listed, so longer bonds may be left out.", "The remaining notes are on the crystal's structure and ground state.", "r²SCAN puts Cu's and Ag's filled d levels too high, so such a compound's gap is typically 0.6 to 1.1 eV too narrow, and can close."], "caution": "Some of these results are doubtful; see the notes after them.", "structure": {"cell": {"a": 5.63, "c": 9.646}, "sites": [["Ag", "2a", 0, 0, 0], ["Ag", "2c", 0, 0.5, 0.25], ["Be", "2b", 0, 0, 0.5], ["Si", "2d", 0, 0.5, 0.75], ["S", "8g", 0.1858, 0.25, 0.6232]], "relaxed_in": "r²SCAN", "starting_structure": "a calculated one from the Alexandria database"}, "values": {"host_band_gap_eV": 3.38, "stable_charges": [0, -1], "transition_levels": [{"charges": "0/-1", "above_valence_band_eV": null, "below_conduction_band_eV": null}]}, "ground_state": {"method": "r²SCAN", "program": "our DFT code", "energy_above_hull_meV_per_atom": 0, "magnetic_order": "none"}, "notes_on_the_results": {"notes": ["VASP then ran HSE06 on two of the defect's structures and on the perfect cell, with the atoms held. Those are the states that were stable in r²SCAN or might become so, and the hybrid hasn't tested any other charge. The valence-band top is the perfect cell's highest level, moved by r²SCAN's step from its k-point to the true top, and the gap of 3.4 eV is HSE06's by our DFT code.", "A carrier is widely spread in the hybrid. In so small a cell its exchange with itself and the size correction then make its level too deep, so that isn't settled. In our tests such acceptors came out 0.15 to 0.35 eV deeper than measured.", "As the Fermi level rises through the gap, the defect's charge goes from 0 to −1. (0/−1) isn't settled, and came out 0.38 eV above the valence-band top and 3.00 eV below the conduction-band bottom. No positive state was found to be stable in the gap.", "Counting from the valence-band top, the study from r²SCAN's energies, in the same gap, has (0/−1) at 0.21 eV.", "At a charge of −1, it has 4 S at 2.31 Å, where Be had 4 S at 2.12 Å. At a charge of 0, with one unpaired electron and 61% of the atoms' spin on five S and three Ag, it has 4 S at 2.31 Å, where Be had 4 S at 2.12 Å.", "At a charge of 0 a carrier has a wide orbital, which in so small a cell gains up to 0.14 eV too much by exchange with itself, so it may be bound that much less.", "HSE06 often makes so wide a gap too narrow, by a few tenths of an eV or, in the widest, by over 2 eV, so levels may lie further from one edge or both than is given, and one just inside the true gap may be missed."]}, "run_times": {"this_property": ["Our DFT code, r²SCAN single point (8 atoms, 4×4×4 k-mesh): 11 s on 4 vCPUs (AMD EPYC 7R43).", "Our DFT code, HSE06 single point with band energies (8 atoms, 4×4×4 k-mesh, bands at 1 k-point): 13 s on 16 vCPUs (AMD EPYC).", "Our DFT code, r²SCAN single point with band energies (8 atoms, 5×5×5 k-mesh, bands at 4 k-points): 7 s on 4 vCPUs (Intel Xeon 6975P-C).", "Our DFT code, r²SCAN DFPT Γ-point phonons, permittivity and Born charges with their ground state (8 atoms, 5×5×5 k-mesh, further k-points of its own for the field's response): 87 s on 4 vCPUs (Intel Xeon Platinum 8488C).", "pydefect, finite-size charge corrections, 22 runs: 2 to 3 s each on 4 vCPUs (AMD EPYC), summing to 46 s.", "Its runs, timed or not, include those on the perfect crystal, and the semilocal search for the defect's structures."]}}